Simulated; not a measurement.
{"material": "Cd(0001) on Ti-ended Ti₂SC(0001) (211 MAX structure)", "family": "metal films on conducting carbides and nitrides", "design": {"metal": "Cd(0001)", "substrate": "Ti2SC(0001):Ti"}, "interface": "Cd(0001) on Ti-ended Ti₂SC(0001) (211 MAX structure)", "metal_structure": "hcp", "model": "A clean film on a clean face, at 0 K. It is strained to a common cell with at least six of its atoms to a layer, and never to a smaller one or a multiple of that, even where the two lattices match, so it usually meets the face at many different sites. The work of adhesion is the work to part them, or twice the metal's surface energy if that is less. The contact angle follows from it by the Young–Dupré equation.", "method": "r²SCAN+rVV10 with PAW at 450 eV, in the DFT code. The learned potential PET-MAD searched for the face's reconstruction and the film's placing, and DFT relaxed the lowest that it found, with the ceramic's lower half held and the film's outer layers rigid. There is no dipole correction. Each material's crystal and surface energy, and an insulator's band edges, were calculated once beforehand, and aren't among this design's timed runs.", "check_against_measurements": {"summary": "The work of adhesion was compared with published wetting, mostly read at second hand (Samsonov 1980, Xiao 1996, Nicholas 1998, Frage 2002, and others). Nearly all is of liquid drops, whose works were divided by 0.78, the median ratio of the liquids' measured tensions to the calculated surface energies. Only six pairs on these crystals were scored, too few for a verdict. Changes between Ag, Cu, Co and Ni on TiN were 0.89 J/m² off, against 1.68 for predicting none. The one change of substrate was 2.7 J/m² off, against a single doubtful angle for Co on ZrN, so the least change is supported only for a change of metal. On TiN and TiC, Ag, Cu, Co and Sn came out 0.5 to 1.2 J/m² too high. Pairs that reacted in the laboratory or were disputed were left out, though some are allowed here, such as Co on TiC. The angle was not scored, and the height is unchecked. Those six are all on the rock salt structure. Two that were found later, Cu on Mo₂C and Ag on Ti₂SnC, were missed by 0.1 and 0.2 J/m². The second was calculated to wet fully, so its value is just twice silver's surface energy. The other structures are unchecked, as are films of Sb, Bi and compounds.", "properties": {"work of adhesion": {"bar": "missed, with an error in a change of 1.30 J/m² where at most 0.45 was allowed, on 4 independent changes where 8 were needed", "least_change_taken_as_resolved": "1.5 J/m²"}}}, "warnings": ["This face's ending names its highest atoms, or an ionic crystal's highest cation, which needn't make up its whole outer plane."], "caution": "Some of these results are doubtful; see the notes after them.", "work_of_adhesion_J_per_m2": 0.92, "work_to_part_J_per_m2": 2.67, "work_to_part_before_sides_relax_J_per_m2": 3.07, "work_to_part_by_PET_MAD_J_per_m2": 2.46, "given_back_as_sides_relax_J_per_m2": {"film": 0.37, "ceramic": 0.04}, "contact_angle_degrees": 0, "metal_surface_energy_J_per_m2": 0.46, "ceramic_surface_energy_mean_of_both_faces_J_per_m2": 2.76, "first_layer_above_highest_ceramic_atom_angstrom": 2.51, "first_layer_to_nearest_ceramic_atom": {"Cd–S": {"least_angstrom": 6.37, "mean_angstrom": 6.65, "film_atoms": 12, "film_atoms_near_the_least": 10, "near_means_within_angstrom": 0.35}, "Cd–Ti": {"least_angstrom": 2.78, "mean_angstrom": 3.01, "film_atoms": 12, "film_atoms_near_the_least": 10, "near_means_within_angstrom": 0.35}, "Cd–C": {"least_angstrom": 3.57, "mean_angstrom": 3.95, "film_atoms": 12, "film_atoms_near_the_least": 9, "near_means_within_angstrom": 0.35}}, "in_the_top_angstrom_of_a_cell_of_the_bare_face": "1 Ti", "area_angstrom2": 88.4, "film_principal_strains": [0.0357, -0.0679], "angle_as_laid_between_film_shortest_in_plane_bond_and_face_shortest_repeat_degrees": 27.5, "k_mesh": [5, 2, 1], "crystals": ["Ti₂SC is indexed in P63/mmc, with a = 3.195 Å, c = 11.201 Å, as DFT relaxed it. It started from the Crystallography Open Database's entry 9008971, which PET-MAD relaxed first."], "structure_relaxed_by_PET_MAD": {"cell_angstrom": [[-4.793, 2.767, 0.0], [-7.989, -13.837, 0.0], [0.0, 0.0, 31.95]], "elements": ["S", "S", "S", "S", "S", "S", "S", "S", "S", "S", "Ti", "Ti", "Ti", "Ti", "Ti", "Ti", "Ti", "Ti", "Ti", "Ti", "C", "C", "C", "C", "C", "C", "C", "C", "C", "C", "Ti", "Ti", "Ti", "Ti", "Ti", "Ti", "Ti", "Ti", "Ti", "Ti", "S", "S", "S", "S", "S", "S", "S", "S", "S", "S", "Ti", "Ti", "Ti", "Ti", "Ti", "Ti", "Ti", "Ti", "Ti", "Ti", "C", "C", "C", "C", "C", "C", "C", "C", "C", "C", "Ti", "Ti", "Ti", "Ti", "Ti", "Ti", "Ti", "Ti", "Ti", "Ti", "Cd", "Cd", "Cd", "Cd", "Cd", "Cd", "Cd", "Cd", "Cd", "Cd", "Cd", "Cd", "Cd", "Cd", "Cd", "Cd", "Cd", "Cd", "Cd", "Cd", "Cd", "Cd", "Cd", "Cd", "Cd", "Cd", "Cd", "Cd", "Cd", "Cd", "Cd", "Cd", "Cd", "Cd", "Cd", "Cd", "Cd", "Cd", "Cd", "Cd", "Cd", "Cd", "Cd", "Cd", "Cd", "Cd", "Cd", "Cd"], "positions_angstrom": [[-7.989, -10.147, 5.5], [-11.184, -10.147, 5.5], [-6.391, -7.38, 5.5], [-9.587, -7.38, 5.5], [-4.794, -4.612, 5.5], [-7.989, -4.612, 5.5], [-3.196, -1.845, 5.5], [-6.391, -1.845, 5.5], [-1.598, 0.922, 5.5], [-4.794, 0.922, 5.5], [-9.587, -9.224, 7.004], [-7.99, -11.992, 7.004], [-7.99, -6.457, 7.004], [-6.392, -9.224, 7.004], [-6.392, -3.69, 7.004], [-4.794, -6.457, 7.004], [-4.794, -0.922, 7.004], [-3.196, -3.69, 7.004], [-3.196, 1.845, 7.004], [-1.599, -0.922, 7.004], [-6.391, -11.069, 8.258], [-9.587, -11.069, 8.258], [-4.794, -8.302, 8.258], [-7.989, -8.302, 8.258], [-3.196, -5.534, 8.258], [-6.391, -5.534, 8.258], [-1.598, -2.767, 8.258], [-4.794, -2.767, 8.258], [-0.0, 0.0, 8.258], [-3.196, 0.0, 8.258], [-7.989, -10.147, 9.351], [-11.184, -10.147, 9.351], [-6.391, -7.38, 9.351], [-9.586, -7.38, 9.351], [-4.793, -4.612, 9.351], [-7.989, -4.612, 9.351], [-3.195, -1.845, 9.351], [-6.391, -1.845, 9.351], [-1.598, 0.922, 9.351], [-4.793, 0.922, 9.351], [-9.583, -9.222, 11.052], [-7.984, -11.992, 11.048], [-7.992, -6.455, 11.063], [-6.39, -9.221, 11.06], [-6.399, -3.686, 11.063], [-4.802, -6.454, 11.064], [-4.798, -0.926, 11.056], [-3.202, -3.69, 11.06], [-3.192, 1.841, 11.047], [-1.599, -0.927, 11.049], [-7.99, -10.149, 12.734], [-11.178, -10.158, 12.73], [-6.419, -7.372, 12.762], [-9.572, -7.374, 12.76], [-4.796, -4.591, 12.761], [-8.005, -4.622, 12.761], [-3.196, -1.86, 12.751], [-6.414, -1.825, 12.758], [-1.587, 0.925, 12.728], [-4.789, 0.928, 12.728], [-11.179, -8.315, 13.859], [-9.581, -11.092, 13.872], [-9.593, -5.545, 13.905], [-8.002, -8.292, 13.918], [-8.012, -2.743, 13.891], [-6.422, -5.523, 13.898], [-6.409, 0.008, 13.906], [-4.789, -2.753, 13.902], [-4.771, 2.774, 13.867], [-3.182, 0.004, 13.85], [-9.599, -9.27, 14.932], [-7.961, -11.988, 14.945], [-7.997, -6.444, 15.06], [-6.416, -9.254, 14.932], [-6.415, -3.65, 14.93], [-4.832, -6.454, 14.922], [-4.784, -0.882, 14.916], [-3.215, -3.687, 15.06], [-3.187, 1.818, 14.953], [-1.57, -0.896, 14.919], [-12.914, -12.849, 17.356], [-16.154, -14.687, 18.658], [-9.98, -7.775, 17.333], [-14.214, -10.009, 17.417], [-15.825, -12.33, 17.28], [-13.809, -15.781, 17.375], [-8.076, -3.696, 17.369], [-10.78, -5.027, 17.348], [-12.899, -7.316, 17.367], [-11.216, -10.345, 17.396], [-10.375, -2.157, 17.356], [-8.048, -6.254, 18.601], [-12.243, -11.773, 20.075], [-14.68, -13.336, 20.937], [-9.712, -7.281, 21.004], [-12.162, -8.825, 19.907], [-14.654, -10.393, 20.895], [-12.329, -14.757, 19.99], [-14.799, -16.456, 20.496], [-9.525, -4.117, 20.087], [-12.03, -5.867, 20.216], [-9.768, -10.212, 20.566], [-17.339, -15.186, 21.197], [-7.116, -5.59, 21.181], [-13.187, -13.418, 23.664], [-15.717, -15.032, 23.664], [-10.524, -8.806, 23.664], [-13.054, -10.42, 23.664], [-15.584, -12.034, 23.664], [-13.32, -16.416, 23.664], [-7.862, -4.193, 23.664], [-10.391, -5.808, 23.664], [-12.921, -7.422, 23.664], [-10.658, -11.804, 23.664], [-10.258, -2.81, 23.664], [-7.995, -7.191, 23.664], [-12.3, -11.88, 26.45], [-14.829, -13.495, 26.45], [-9.637, -7.268, 26.45], [-12.167, -8.882, 26.45], [-14.696, -10.497, 26.45], [-12.433, -14.878, 26.45], [-14.963, -16.493, 26.45], [-9.504, -4.27, 26.45], [-12.033, -5.884, 26.45], [-9.77, -10.266, 26.45], [-17.359, -15.109, 26.45], [-7.107, -5.654, 26.45]]}, "structure_relaxed_by_DFT": {"cell_angstrom": [[-4.793, 2.767, 0.0], [-7.989, -13.837, 0.0], [0.0, 0.0, 31.95]], "elements": ["S", "S", "S", "S", "S", "S", "S", "S", "S", "S", "Ti", "Ti", "Ti", "Ti", "Ti", "Ti", "Ti", "Ti", "Ti", "Ti", "C", "C", "C", "C", "C", "C", "C", "C", "C", "C", "Ti", "Ti", "Ti", "Ti", "Ti", "Ti", "Ti", "Ti", "Ti", "Ti", "S", "S", "S", "S", "S", "S", "S", "S", "S", "S", "Ti", "Ti", "Ti", "Ti", "Ti", "Ti", "Ti", "Ti", "Ti", "Ti", "C", "C", "C", "C", "C", "C", "C", "C", "C", "C", "Ti", "Ti", "Ti", "Ti", "Ti", "Ti", "Ti", "Ti", "Ti", "Ti", "Cd", "Cd", "Cd", "Cd", "Cd", "Cd", "Cd", "Cd", "Cd", "Cd", "Cd", "Cd", "Cd", "Cd", "Cd", "Cd", "Cd", "Cd", "Cd", "Cd", "Cd", "Cd", "Cd", "Cd", "Cd", "Cd", "Cd", "Cd", "Cd", "Cd", "Cd", "Cd", "Cd", "Cd", "Cd", "Cd", "Cd", "Cd", "Cd", "Cd", "Cd", "Cd", "Cd", "Cd", "Cd", "Cd", "Cd", "Cd"], "positions_angstrom": [[-7.989, -10.147, 5.5], [-11.184, -10.147, 5.5], [-6.391, -7.38, 5.5], [-9.587, -7.38, 5.5], [-4.794, -4.612, 5.5], [-7.989, -4.612, 5.5], [-3.196, -1.845, 5.5], [-6.391, -1.845, 5.5], [-1.598, 0.922, 5.5], [-4.794, 0.922, 5.5], [-9.587, -9.224, 7.004], [-7.99, -11.992, 7.004], [-7.99, -6.457, 7.004], [-6.392, -9.224, 7.004], [-6.392, -3.69, 7.004], [-4.794, -6.457, 7.004], [-4.794, -0.922, 7.004], [-3.196, -3.69, 7.004], [-3.196, 1.845, 7.004], [-1.599, -0.922, 7.004], [-6.391, -11.069, 8.258], [-9.587, -11.069, 8.258], [-4.794, -8.302, 8.258], [-7.989, -8.302, 8.258], [-3.196, -5.534, 8.258], [-6.391, -5.534, 8.258], [-1.598, -2.767, 8.258], [-4.794, -2.767, 8.258], [-0.0, 0.0, 8.258], [-3.196, 0.0, 8.258], [-7.989, -10.147, 9.351], [-11.184, -10.147, 9.351], [-6.391, -7.38, 9.351], [-9.586, -7.38, 9.351], [-4.793, -4.612, 9.351], [-7.989, -4.612, 9.351], [-3.195, -1.845, 9.351], [-6.391, -1.845, 9.351], [-1.598, 0.922, 9.351], [-4.793, 0.922, 9.351], [-9.581, -9.222, 11.048], [-7.982, -11.992, 11.046], [-7.991, -6.456, 11.058], [-6.389, -9.221, 11.055], [-6.397, -3.687, 11.055], [-4.8, -6.455, 11.056], [-4.795, -0.925, 11.051], [-3.199, -3.69, 11.055], [-3.19, 1.842, 11.045], [-1.596, -0.927, 11.046], [-7.985, -10.149, 12.729], [-11.175, -10.158, 12.725], [-6.41, -7.378, 12.75], [-9.574, -7.379, 12.752], [-4.799, -4.598, 12.748], [-8.002, -4.616, 12.75], [-3.191, -1.856, 12.742], [-6.402, -1.83, 12.744], [-1.58, 0.921, 12.726], [-4.784, 0.923, 12.722], [-11.177, -8.316, 13.86], [-9.574, -11.092, 13.872], [-9.587, -5.548, 13.898], [-7.998, -8.293, 13.914], [-8.008, -2.744, 13.882], [-6.42, -5.526, 13.89], [-6.401, 0.002, 13.896], [-4.785, -2.761, 13.894], [-4.765, 2.77, 13.867], [-3.176, -0.001, 13.854], [-9.595, -9.268, 14.92], [-7.956, -11.988, 14.935], [-7.988, -6.446, 15.033], [-6.408, -9.25, 14.917], [-6.413, -3.65, 14.914], [-4.828, -6.458, 14.904], [-4.777, -0.896, 14.905], [-3.204, -3.688, 15.025], [-3.181, 1.819, 14.935], [-1.562, -0.907, 14.91], [-12.86, -12.889, 17.305], [-16.234, -14.746, 18.668], [-10.024, -7.792, 17.324], [-14.244, -10.048, 17.398], [-15.804, -12.446, 17.233], [-13.832, -15.772, 17.353], [-8.093, -3.668, 17.334], [-10.786, -5.033, 17.317], [-12.929, -7.312, 17.324], [-11.23, -10.359, 17.359], [-10.428, -2.185, 17.32], [-8.076, -6.244, 18.562], [-12.225, -11.763, 19.957], [-14.671, -13.349, 20.91], [-9.742, -7.274, 21.002], [-12.206, -8.833, 19.782], [-14.645, -10.408, 20.963], [-12.293, -14.737, 19.895], [-14.767, -16.449, 20.495], [-9.527, -4.122, 20.068], [-12.084, -5.906, 20.067], [-9.811, -10.219, 20.863], [-17.333, -15.218, 21.219], [-7.14, -5.624, 21.163], [-13.183, -13.407, 23.639], [-15.713, -15.021, 23.639], [-10.52, -8.795, 23.639], [-13.05, -10.409, 23.639], [-15.58, -12.023, 23.639], [-13.316, -16.405, 23.639], [-7.857, -4.183, 23.639], [-10.387, -5.797, 23.639], [-12.917, -7.411, 23.639], [-10.653, -11.793, 23.639], [-10.254, -2.799, 23.639], [-7.99, -7.181, 23.639], [-12.295, -11.87, 26.424], [-14.825, -13.484, 26.424], [-9.632, -7.258, 26.424], [-12.162, -8.872, 26.424], [-14.692, -10.486, 26.424], [-12.429, -14.868, 26.424], [-14.958, -16.482, 26.424], [-9.499, -4.26, 26.424], [-12.029, -5.874, 26.424], [-9.766, -10.255, 26.424], [-17.355, -15.098, 26.424], [-7.103, -5.643, 26.424]]}, "work_of_adhesion_is_capped": "The calculated work to part is larger than the metal's own work of cohesion, so the work of adhesion is the latter. The work to part is the interface's, and a margin of under about 0.1 J/m² doesn't settle which would break first.", "notes_on_the_results": {"warnings": ["The first layer's atoms have moved sideways against one another by 0.6 Å in rms, so that layer has turned or rearranged under the rest of the film, and the results are for that structure. In PET-MAD this placing takes 2.46 J/m² to part, against a median of 2.46 for all 16."]}, "run_times": ["search of a film's placings with PET-MAD (128 atoms): 80 s on 16 vCPUs (AMD EPYC).", "r²SCAN+rVV10 relaxation of a slab, 5 runs (48 to 128 atoms): 56 to 1,027 s each on 16 vCPUs (AMD EPYC, Intel Xeon)."]}